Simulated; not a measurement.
{"formula": "In5As3S3", "space_group": "Pmm2", "property": "piezoelectric response", "method": {"name": "r²SCAN+rVV10, from the Berry phases and stresses of strained cells, the Born charges and the vibrations at Γ, at 0 K, with the response to a field in r²SCAN", "program": "dft", "known_error": "In our tests of r²SCAN on three crystals like wurtzite, d₃₃ was 2 to 20% from the measured one, and a soft crystal's coefficients, or those whose electrons' and atoms' parts largely cancel, can be much further off."}, "notes": ["The coefficients are the independent ones of one domain, in Voigt's notation, with x along a and y in the plane of a and b. e is for a held strain, and d for a free crystal."], "caution": "Some of these results are doubtful; see the notes after them.", "values": {"largest_longitudinal_e_C_per_m2": 0.22, "largest_longitudinal_d_pC_per_N": 7.7, "largest_shear_d_pC_per_N": 19.5, "size_of_hydrostatic_d_pC_per_N": 0.3, "largest_longitudinal_g_mV_m_per_N": 76.5, "largest_thickness_coupling_k2_percent": 0.7, "largest_shear_thickness_coupling_k2_percent": 5.2, "largest_clamped_film_e31f_C_per_m2": 0.3, "largest_harvesting_figure_GPa": 0.9, "e_C_per_m2": {"e15": -0.22, "e24": -0.27, "e31": 0.05, "e32": -0.04, "e33": 0.02}, "d_pC_per_N": {"d15": -8.5, "d24": -19.5, "d31": 0.5, "d32": -0.9, "d33": 0.6}, "elastic_constants_GPa": {"C11": 83.3, "C12": 12.3, "C13": 26.3, "C22": 76.5, "C23": 26.2, "C33": 46.8, "C44": 14.0, "C55": 25.6, "C66": 4.3}}, "structure": {"cell": {"a": 4.167, "b": 12.451, "c": 5.933}, "sites": [["In", "1a", 0, 0, 0], ["In", "2g", 0, 0.3485, 0.0274], ["In", "2h", 0.5, 0.1768, 0.5052], ["As", "1c", 0.5, 0, 0.2634], ["As", "2g", 0, 0.1779, 0.7669], ["S", "1b", 0, 0.5, 0.7775], ["S", "2h", 0.5, 0.3461, 0.2776]], "relaxed_in": "r²SCAN+rVV10", "starting_structure": "a calculated one, made by putting other elements into a structure from the Materials Project or the Crystallography Open Database and relaxing it with the learned potential PET-OMat"}, "ground_state": {"method": "r²SCAN+rVV10", "program": "dft", "energy_above_hull_meV_per_atom": 55, "magnetic_order": "none"}, "notes_on_the_results": {"notes": ["The longitudinal e is largest in size along (x, y, z) = (0.00, 0.82, 0.57), at −0.22 C/m². Of that, +0.70 comes from the electrons with the atoms held, and −0.92 from the atoms' shifts.", "A plate's most nearly longitudinal thickness vibration has a coupling k² of up to 0.7%, with the plate's normal along (x, y, z) = (0.00, 0.76, 0.65). Along it, the static permittivity with the cell held is 11.0, and the stiffness against stretching is 60 GPa. A shear thickness vibration's k² is up to 5.2%, with the normal along b. Its motion is along (x, y, z) = (0.00, 0.00, 1.00), with an e of 0.27 C/m² in size and a stiffness at zero field of 14.0 GPa. The static permittivity along that normal is 10.9.", "In a film that its substrate holds in the plane, the transverse coefficient e₃₁,f, which is the charge on its faces for a stretch in the plane, is up to 0.30 C/m² in size, with the film's normal along (x, y, z) = (0.00, 0.80, 0.60). With that normal, e₃₁,f is +0.30 C/m² for a stretch along (x, y, z) = (0.00, −0.60, 0.80), against +0.13 for one across that. Of the +0.30, −0.65 comes from the electrons with the atoms held, and +0.95 from the atoms' shifts, to which the vibration at 229 cm⁻¹ (57% As and 38% In, by kinetic energy) gives +0.54. The harvesting figure e₃₁,f²/ε is up to 0.9 GPa, with the normal along (x, y, z) = (0.00, 0.80, 0.61), where the film's relative permittivity is 11.1.", "In size, the largest longitudinal d is 7.7 pC/N, along (x, y, z) = (0.00, 0.82, 0.57). The largest voltage coefficient g of a plate with electrodes on its faces, which is d over the free crystal's permittivity, both along its normal, is 76.5 mV m/N, along (x, y, z) = (0.00, 0.82, 0.57). The largest shear coefficient of any cut is 19.5 pC/N in size, with the field along b, and the shear in a plane that contains the field. The hydrostatic coefficient, which is the polarisation that an equal pressure on all sides gives, is 0.3 pC/N in size. For a field along the polar axis, in whichever sense gives the larger result, the least of the three principal strain coefficients is −0.6 pC/N. That is no further from zero than its error of 0.8 pC/N, so its sign isn't settled.", "The electrons' and the atoms' parts largely cancel, so e and the figures that follow from it are rough.", "The remaining notes are on the crystal's structure and ground state.", "At its size, the gap in r²SCAN+rVV10 is typically 20 to 40% too narrow, by our tests, and can be under half the real one."]}, "run_times": {"this_property": ["r²SCAN+rVV10 finite-difference Γ-point phonons with their ground state (11 atoms, 150 k-points): 3.5 min on 16 vCPUs (AMD EPYC).", "r²SCAN DFPT permittivity and Born charges with their ground state (11 atoms, 150 k-points, further k-points of its own for the field's response): 65 s on 16 vCPUs (AMD EPYC).", "r²SCAN+rVV10 single point with Berry-phase polarisation, 7 runs (11 atoms, 352 k-points): 74 s to 1.9 min each on 16 vCPUs (AMD EPYC), summing to 11 min.", "Together these used 4.1 vCPU-hours."]}}